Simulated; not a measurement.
{"formula": "Sn4SbAsTe2", "space_group": "P2/m", "property": "orbital make-up of the electronic states", "method": {"name": "r²SCAN+rVV10, with Löwdin's projections of the states", "program": "our DFT code", "known_error": "In our tests on 61 crystals, our DFT code and VASP agreed within 0.05 eV on a centre and 1 point on a share nine times in ten, but another choice of orbitals often changes a share by 10 to 60% of itself, and typically moves a centre by 0.1 eV, or by 0.3 for an early metal's d and 0.7 for a metal's p."}, "notes": ["Our DFT code projects the states on free atoms' orbitals, made orthogonal by Löwdin's method, and our own script averages over energy, so counts and shares are approximate.", "A shell's centre is the mean energy of the middle 80% of its filled states, over all its element's atoms, and its marks are the means around their 10% and 90% points. Its count includes its share of the bonds, so a formally empty shell has one too.", "Energies are from the Fermi level, and states are counted down to −17 eV. A shell may have gaps between its marks, so its centre is a mean and needn't be a level. Weight in a distant band can pull a mark far out, and the centre too.", "Densities of states are of both spins, and are converged to about 5%, except beside narrow peaks and in dips. Those at the Fermi level are averaged over about 0.1 eV, so beside a steep edge they take in its tail.", "The rest of the states lies in shells that aren't named, such as most elements' outer s, or in no orbital, as between the atoms.", "These states are calculated without spin–orbit coupling, which would split Sb 5p, Sn 5p and Te 5p."], "structure": {"cell": {"a": 7.449, "b": 4.258, "c": 7.585, "beta": 109.12}, "sites": [["Sn", "2m", 0.2658, 0, 0.7732], ["Sn", "2n", 0.2542, 0.5, 0.2307], ["Sb", "1a", 0, 0, 0], ["As", "1e", 0.5, 0.5, 0], ["Te", "1f", 0, 0.5, 0.5], ["Te", "1g", 0.5, 0, 0.5]], "relaxed_in": "r²SCAN+rVV10", "starting_structure": "a calculated one from the Alexandria database"}, "values": {"filled_shells": {"Sn 5s": {"electrons_per_atom": 1.7, "centre_eV": -6.54, "lower_mark_eV": -10.2, "upper_mark_eV": -1.3}, "Sn 5p": {"electrons_per_atom": 2.1, "centre_eV": null, "lower_mark_eV": null, "upper_mark_eV": -0.9}, "Sb 5s": {"electrons_per_atom": 1.6, "centre_eV": -9.35, "lower_mark_eV": -11.1, "upper_mark_eV": -4.5}, "Sb 5p": {"electrons_per_atom": 3.4, "centre_eV": -3.12, "lower_mark_eV": -7.5, "upper_mark_eV": -0.7}, "As 4s": {"electrons_per_atom": 1.7, "centre_eV": -10.71, "lower_mark_eV": -12.1, "upper_mark_eV": -5.4}, "As 4p": {"electrons_per_atom": 3.6, "centre_eV": -3.02, "lower_mark_eV": -7.2, "upper_mark_eV": -0.8}, "Te 5s": {"electrons_per_atom": 1.8, "centre_eV": -11.44, "lower_mark_eV": -12.6, "upper_mark_eV": -6.9}, "Te 5p": {"electrons_per_atom": 4.2, "centre_eV": -3.03, "lower_mark_eV": -6.5, "upper_mark_eV": -0.9}}, "states_at_the_fermi_level_per_eV_per_atom": 0.56, "mean_states_per_eV_per_atom_in_ranges_from_the_fermi_level": {"−1.5 to 0 eV": 0.48, "−0.3 to 0 eV": 0.5, "0 to 0.3 eV": 0.48, "0 to 1.5 eV": 0.3}, "shares_at_the_fermi_level_percent": {"Te 5p": 25, "Sn 5p": 23, "Sn 5s": 20, "Sb 5p": 15, "As 4p": 12, "Te 5s": 1, "As 4s": 1, "Sb 5s": 1, "the rest": 3}, "states_at_the_fermi_level_per_eV_per_atom_of_its_element": {"Sn 5s": 0.23, "Sn 5p": 0.25, "Sb 5s": 0.024, "Sb 5p": 0.69, "As 4s": 0.029, "As 4p": 0.53, "Te 5s": 0.023, "Te 5p": 0.57}}, "ground_state": {"method": "r²SCAN+rVV10", "program": "our DFT code", "energy_above_hull_meV_per_atom": 45, "magnetic_order": "none"}, "notes_on_the_results": {"notes": ["Part of Sn 5p lies far down, among the s bands, which pull its lower mark down to −10.9 eV, and can pull its centre too, which comes out at −3.83 eV, so neither is given as a value.", "Within 1.5 eV of the Fermi level the density of states, per eV and atom and averaged over about 0.1 eV, is highest (0.71) at the upper end of that range. Within 1.5 eV of the Fermi level it is lowest (0.061) at +0.90 eV."]}, "run_times": {"this_property": ["Our DFT code, r²SCAN+rVV10 single point with density of states (8 atoms, 200 k-points, 1,440-point k-mesh for the density of states): 50 s on 16 vCPUs (AMD EPYC)."]}}